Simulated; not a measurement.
{"reaction": "MoI4 + NH3 → MoI3(NH2) + HI", "what": "Exchange of I in molybdenum tetraiodide with NH3, in the gas", "ligands": {"NH2": "amido"}, "about": "Each species is calculated as one uncharged molecule in vacuum, in its lowest form found, whatever its form in a real solid, liquid or vapour. Molecules are chosen to fill series, and some have never been made.", "series": ["Exchange of I in MI4 with NH3, in the gas", "Exchange of X in MoX4 with NH3, in the gas", "Exchange of I in MoI4 with a co-reactant, in the gas"], "method": {"program": "The DFT code, in Gaussian basis sets, with all electrons and scalar relativity (X2C).", "structures": "Shapes, conformers and spins were searched with the learned potential OrbMol-v2. The lowest few of each spin were then relaxed in PBE0-D3(BJ), which also gave the harmonic vibrations. That used x2c-TZVPPall on C and H, and the energies' basis on other atoms.", "energies": "Single points on those structures, each with a search for lower electronic states, in x2c-TZVPPall (quadruple zeta from K on) with added diffuse functions, and with no counterpoise correction. Open shells are unrestricted, and so is a singlet where that lowers it. Each species has the spin that is lowest in ωB97M-V, which is the main method. ωB97M(2) is a double hybrid. Its second-order term can fail badly for a partly filled d shell, above all in the first row.", "CCSD(T)": "On restricted Hartree–Fock orbitals, in x2c-TZVPPall, plus MP2's change on going to x2c-QZVPPall with added diffuse functions. Hf to Hg instead have cc-pwCVTZ-PP and cc-pwCVQZ-PP, with core potentials. The valence is correlated, with any shells just under it, and the rest is frozen. It isn't extrapolated to a complete basis.", "thermal_terms": "An ideal gas at 1 bar, of rigid rotors with PBE0-D3(BJ)'s unscaled harmonic vibrations. The entropy of modes under about 100 cm⁻¹ is damped by Grimme's formula. Only one conformer counts, so entropies and free energies of floppy molecules are rough. All the methods share these terms, and the spin–orbit shift.", "charges_and_bond_orders": "Intrinsic charges and spin populations come from the DFT code's own form of intrinsic atomic orbitals, and bond orders are Wiberg–Mayer indices in similar orbitals.", "spin_orbit_coupling": "Its shift is that of self-consistent two-component PBE0, in a triple-zeta basis with spin–orbit core potentials on heavy atoms. A light degenerate radical has its first-order lowering instead, and a free F, Cl or Br atom has its hydride's shift plus that lowering (an atom's from the DFT code's built-in PBE atom)."}, "check_against_measurements": "This reaction counts as unchecked, as the check had too few cases like it. On 30 measured exchange enthalpies (nearly all the mean, per ligand, of replacing all of a centre's halides, methyls or hydrides with HF or water), ωB97M-V is off by a mean of 5 kJ/mol (11%), and passes the marks that were set beforehand.", "check_of_the_search": "Of 139 random reactions that were searched again, with 2.5 times the effort and other random starts, 0 of 263 species and 2 of 32 saddles came out over 4 kJ/mol lower. The largest fall in a barrier was 41 kJ/mol (13%). The reaction enthalpies moved by a mean of 0.1 kJ/mol (0.04%). That leaves out 1 whose repeat hadn't ended.", "products_less_reactants": {"enthalpy_at_298_K_kJ_per_mol": {"ωB97M-V": 48.5, "PBE0-D3(BJ)": 63.9, "r²SCAN-D4": 64.6, "ωB97M(2)": 69.4, "CCSD(T)": 61.5}, "agreement": "The 5 values agree on its sign. They span 21 kJ/mol, or 43% of ωB97M-V's.", "its_parts_kJ_per_mol": {"ωB97M-V electronic energy": 61.4, "spin–orbit shift": 0.5, "PBE0-D3(BJ) zero-point energy": -12.5, "heating to 298 K": -0.9}, "PBE0-D3(BJ)_entropy_at_298_K_J_per_mol_K": 21, "ωB97M-V_Gibbs_energy_at_1_bar_kJ_per_mol": {"298 K": 42, "500 K": 36, "700 K": 29}, "D3(BJ)_dispersion's_part_of_PBE0's_value_kJ_per_mol": 4.6}, "barrier": {"path": "One step, in the reactant's spin, in which one molecule of the co-reactant binds to the centre, and passes a hydrogen to the leaving ligand's donor atom. No other mechanism was searched, and one may be faster. Any complex of the two reactants isn't calculated here. Where a Lewis acid meets a base such as NH3 or H2O, the barrier from their complex can be higher by 100 kJ/mol or more.", "search": "It's the lowest found in 16 tries with the learned potential OrbMol-v2, refined in PBE0-D3(BJ). It was followed downhill to both sides in PBE0-D3(BJ) too.", "check_against_measurements": "This kind of step is unchecked, as the check had no such case. A check on 9 measured activation energies (of β-hydride elimination from alkyls of B, Al and Ga, and of the decay of SiH4, Si2H6 and GeH4) missed its marks, as only 5 gave a saddle in PBE0. With ωB97M-V added for such saddles, 9 of the same cases give one, and ωB97M-V is off by a mean of 10 kJ/mol (6.3%), and most on Si2H6, whose saddle lies under its products. Its changes between like molecules are 83% off, and too few are clear for a verdict.", "from_the_separate_reactants_to_the_saddle_without_tunnelling": {"enthalpy_at_298_K_kJ_per_mol": {"ωB97M-V": 74.8, "PBE0-D3(BJ)": 62.1, "r²SCAN-D4": 58.7, "ωB97M(2)": 86.1, "CCSD(T)": 77.4}, "agreement": "The 5 values agree on its sign. They span 27 kJ/mol, or 37% of ωB97M-V's.", "its_parts_kJ_per_mol": {"ωB97M-V electronic energy": 88.1, "spin–orbit shift": 0.2, "PBE0-D3(BJ) zero-point energy": -9.6, "heating to 298 K": -4.0}, "PBE0-D3(BJ)_entropy_at_298_K_J_per_mol_K": -125, "ωB97M-V_Gibbs_energy_at_1_bar_kJ_per_mol": {"298 K": 112, "500 K": 139, "700 K": 165}, "D3(BJ)_dispersion's_part_of_PBE0's_value_kJ_per_mol": -9.1}, "saddle_in_PBE0-D3(BJ)": {"imaginary_wavenumber_cm⁻¹": 572, "breaking": [{"bond": "N–H", "length_Å": 1.409, "order": 0.34}, {"bond": "Mo–I", "length_Å": 4.473, "order": 0.0}], "forming": [{"bond": "I–H", "length_Å": 1.802, "order": 0.62}, {"bond": "Mo–N", "length_Å": 1.982, "order": 0.87}], "moving_hydrogen's_intrinsic_charge_e": 0.14, "centre's_intrinsic_charge_e": 0.86, "atoms_Å": "Mo 0.000 0.000 0.000; I 1.663 -1.896 -0.512; I 0.158 1.924 -1.688; I 0.281 0.936 2.371; I -4.057 1.799 0.558; N -1.916 -0.505 -0.065; H -2.795 0.558 0.219; H -2.276 -0.792 -0.972; H -2.228 -1.179 0.630"}}, "rates": {"method": "Transition-state theory for this one path, with no tunnelling or recrossing, for a free precursor molecule in 100 Pa of the co-reactant. It's capped where the step or its reverse would outrun the collisions of hard spheres 5 Å across. Where the two bind by over about 90 kJ/mol, most of the precursor can be held as their complex, and reacts more slowly than this. It's the forward rate alone, in the high-pressure limit, so a small molecule at a reactor's pressure can be far slower, and a surface far faster. The rates aren't checked against measurements, and an error of 10 kJ/mol changes one 8-fold at 300 °C. The methods share their entropies, whose error can be tenfold too, and isn't in the spread.", "200 °C": {"log10_of_the_rate_per_s": {"ωB97M-V": -4.9, "PBE0-D3(BJ)": -3.5, "r²SCAN-D4": -3.1, "ωB97M(2)": -6.2, "CCSD(T)": -5.2}, "spread_across_methods_in_powers_of_ten": 3.0, "in_ωB97M-V": {"set_by": "the saddle", "ΔH_kJ_per_mol": 76, "log10_of_the_prefactor_of_exp(−ΔH/RT)_per_s": 3.4}}, "300 °C": {"log10_of_the_rate_per_s": {"ωB97M-V": -3.4, "PBE0-D3(BJ)": -2.3, "r²SCAN-D4": -2.0, "ωB97M(2)": -4.5, "CCSD(T)": -3.7}, "spread_across_methods_in_powers_of_ten": 2.5, "in_ωB97M-V": {"set_by": "the saddle", "ΔH_kJ_per_mol": 77, "log10_of_the_prefactor_of_exp(−ΔH/RT)_per_s": 3.6}}, "400 °C": {"log10_of_the_rate_per_s": {"ωB97M-V": -2.4, "PBE0-D3(BJ)": -1.4, "r²SCAN-D4": -1.1, "ωB97M(2)": -3.2, "CCSD(T)": -2.6}, "spread_across_methods_in_powers_of_ten": 2.1, "in_ωB97M-V": {"set_by": "the saddle", "ΔH_kJ_per_mol": 78, "log10_of_the_prefactor_of_exp(−ΔH/RT)_per_s": 3.7}}}, "species": [{"species": "MoI4", "name": "molybdenum tetraiodide", "formula": "I4Mo", "spin": "triplet", "⟨S²⟩_in_ωB97M-V": 2.028, "spins_tried": ["singlet", "triplet"], "electronic_energies_of_other_low_spins_over_this_one_kJ_per_mol": {"broken-symmetry singlet (a mixture of spins, with ⟨S²⟩ = 1.01 in ωB97M-V)": {"ωB97M-V": 30.4, "PBE0-D3(BJ)": 32.7, "r²SCAN-D4": 37.2, "ωB97M(2)": 27.2}}, "starts_relaxed": {"by the learned potential": 22, "by DFT, until clearly higher": 10}, "in_PBE0-D3(BJ)": {"bonds_to_the_centre": [{"ligand": "I", "count": 4, "distances_Å": {"Mo–I": 2.566}, "bond_order": 1.09, "relaxed_force_constant_N_per_m": 193, "ligand's_intrinsic_charge_e": -0.17}], "angles_degrees": {"I–Mo–I": [109, 110]}, "centre's_charge_e": {"intrinsic": 0.68, "Bader": 1.24}, "centre's_intrinsic_spin_population": 1.81, "dipole_moment_D": 0.0, "highest_filled_level_eV": -6.75, "orbital_gap_eV": 3.11, "zero_point_energy_kJ_per_mol": 7.3, "entropy_at_298_K_J_per_mol_K": 429, "strongest_harmonic_infrared_bands_[cm⁻¹,km/mol]": [[267, 116]], "atoms_Å": "Mo 0.000 0.000 0.000; I 0.612 -2.488 0.137; I 0.106 0.773 -2.445; I 1.658 1.369 1.400; I -2.376 0.349 0.904"}}, {"species": "NH3", "name": "ammonia", "formula": "H3N", "smiles": "N", "spin": "singlet"}, {"species": "MoI3(NH2)", "name": "amidotriiodomolybdenum", "formula": "H2I3MoN", "spin": "triplet", "⟨S²⟩_in_ωB97M-V": 2.022, "spins_tried": ["singlet", "triplet"], "electronic_energies_of_other_low_spins_over_this_one_kJ_per_mol": {"broken-symmetry singlet (a mixture of spins, with ⟨S²⟩ = 0.95 in ωB97M-V)": {"ωB97M-V": 28.4, "PBE0-D3(BJ)": 29.5, "r²SCAN-D4": 32.4, "ωB97M(2)": 25.4}}, "starts_relaxed": {"by the learned potential": 50, "by DFT, until clearly higher": 10}, "in_PBE0-D3(BJ)": {"bonds_to_the_centre": [{"ligand": "I", "count": 3, "distances_Å": {"Mo–I": 2.597}, "bond_order": 0.99, "relaxed_force_constant_N_per_m": 178, "ligand's_intrinsic_charge_e": -0.26}, {"ligand": "NH2", "count": 1, "distances_Å": {"Mo–N": 1.884}, "bond_order": 1.2, "relaxed_force_constant_N_per_m": 412, "ligand's_intrinsic_charge_e": -0.15}], "angles_degrees": {"I–Mo–I": [105, 118], "I–Mo–N": [100, 113]}, "centre's_charge_e": {"intrinsic": 0.89, "Bader": 1.48}, "centre's_intrinsic_spin_population": 1.84, "dipole_moment_D": 3.1, "highest_filled_level_eV": -6.34, "orbital_gap_eV": 3.0, "zero_point_energy_kJ_per_mol": 71.4, "entropy_at_298_K_J_per_mol_K": 436, "strongest_harmonic_infrared_bands_[cm⁻¹,km/mol]": [[255, 39], [479, 133], [721, 81], [1528, 47], [3532, 103]], "atoms_Å": "Mo 0.000 0.000 0.000; I -1.258 -1.528 -1.681; I 0.048 2.552 -0.479; I -1.326 -0.229 2.221; N 1.666 -0.693 0.542; H 2.479 -0.776 -0.055; H 1.841 -1.026 1.481"}}, {"species": "HI", "name": "hydrogen iodide", "formula": "HI", "smiles": "I", "spin": "singlet"}], "run_times": ["search over shapes, conformers and spins, with the learned potential OrbMol-v2, 4 runs (2 to 7 atoms): 10 to 56 s each on 4 vCPUs (AMD EPYC).", "PBE0-D3(BJ) relaxations and vibrations, in the DFT code, 2 runs (5 to 7 atoms): 4,663 to 5,379 s each on 8 vCPUs (AMD EPYC).", "single points in four functionals, with PBE0's charges and bond orders, in the DFT code, 5 runs (5 to 9 atoms): 203 to 479 s each on 8 vCPUs (AMD EPYC).", "PBE0-D3(BJ) relaxations and vibrations, in the DFT code, 2 runs (2 to 4 atoms): 7 to 9 s each on 4 vCPUs (AMD EPYC).", "single points in four functionals, with PBE0's charges and bond orders, in the DFT code, 2 runs (2 to 4 atoms): 8 to 15 s each on 4 vCPUs (AMD EPYC).", "PBE0 single points without and with spin–orbit coupling, in the DFT code, 4 runs (2 to 7 atoms): 3 to 157 s each on 4 vCPUs (AMD EPYC).", "CCSD(T) in a triple-zeta basis, and MP2 in a quadruple-zeta one, in the DFT code, in which at least one calculation stopped for want of memory (5 atoms): 712 s on 16 vCPUs (AMD EPYC).", "CCSD(T) in a triple-zeta basis, and MP2 in a quadruple-zeta one, in the DFT code (5 atoms): 1,129 s on 32 vCPUs (AMD EPYC).", "CCSD(T) in a triple-zeta basis, and MP2 in a quadruple-zeta one, in the DFT code, 2 runs (2 to 4 atoms): 3 s each on 4 vCPUs (AMD EPYC).", "CCSD(T) in a triple-zeta basis, and MP2 in a quadruple-zeta one, in the DFT code (7 atoms): 1,143 s on 16 vCPUs (AMD EPYC).", "search for the saddle point, with the learned potential OrbMol-v2 (9 atoms): 113 s on 4 vCPUs (AMD EPYC).", "PBE0-D3(BJ) saddle search and vibrations, in the DFT code (9 atoms): 4,501 s on 8 vCPUs (AMD EPYC).", "PBE0 single points without and with spin–orbit coupling, in the DFT code (9 atoms): 189 s on 8 vCPUs (AMD EPYC).", "CCSD(T) in a triple-zeta basis, and MP2 in a quadruple-zeta one, in the DFT code (9 atoms): 153 s on one H200."]}